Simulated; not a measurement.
{"film": "amorphous Ga–Zn oxide (Ga:Zn = 1:2)", "defect": "two H in an oxygen vacancy", "method": "Plane-wave PAW DFT in VASP 6.6.1, with the potentials In_d, Ga_d_GW, Zn, O and H, at 450 eV, in a periodic amorphous cell of about 72 metal atoms, made self-consistent at the one k-point (¼, ¼, ¼). Each run begins with a rough one in PBEsol, which in a charged cell gives a BRMIX warning, as it starts from neutral atoms. Every run is a single point at a structure that r²SCAN relaxed in our DFT code, in a cell that a learned potential had quenched. A defect's structure is a minimum from a search about one site. It needn't be the lowest there, nor its charge the stable one. The cell has one defect for about 100 O, and a uniform background cancels any charge. Its O are matched to the perfect film's by the least movement, which also names any vacant site, and a distance from the defect is from the nearest of that site and its H. r²SCAN and LAK are meta-GGAs, and HSE06 is a screened hybrid. A shift is a core electron's binding energy, as XPS sees it, less its element's mean in the perfect cell. An initial-state shift has no hole, and is that of the depth of r²SCAN's 1s level, for the metals too. A shift with the hole comes from the cost in total energy of taking an electron from one atom's O 1s, In 3d, Ga 2p or Zn 2p shell and out of the cell, while the valence electrons relax, without spin, and the atoms and the other core electrons are held. That cost less the 1s level's depth is set against its mean over eight O, or two atoms of that metal, drawn at random from the perfect cell, and the difference is added to the initial-state shift. A defect's cell is aligned with the perfect one on the levels of the half of the atoms that lie furthest from the defect. The atoms described are any hydroxyl's O, the nearest metal to any H on metal and, where electrons are trapped, the nearby metal or pair of metals whose spheres gain most s electrons in r²SCAN. Beside an H, those must also match the metals that hold the electrons in our DFT code. If that leaves no O or no metal, the most changed one is added, which is that within 4 Å whose 1s level the defect moves most, up or down. In, Ga and Zn count as bonded to O within 2.65, 2.35 and 2.5 Å, and to H within 2.45, 2.2 and 2.25, and H to O within 1.3. Sites with no such form, which can be most of them, give no value. Two sites that lead to one form count once, and a quantity is over those that have it in all its methods.", "film's_making": "The film is modelled by 7 cubic, periodic and stoichiometric cells of 156 atoms, with no surface and no hydrogen of their own. A learned potential cooled each from a melt, at 30 K/ps from 1,900 to 700 K, at no pressure. Most compositions were cooled more slowly, but those like this one then tend to crystallise. 1 more of this film's cells was dropped for beginning to crystallise. r²SCAN relaxed the cells to zero pressure, though a cube keeps a shear stress of about 1 GPa, and aged them: it put a vacancy (neutral, and +2) or a proton at each O, or a hydride beside each metal atom, relaxed, undid that and relaxed again, and kept any form that was over 0.04 eV lower with no O–O or metal–metal bond. A wider search can still find lower ones. A sputtered or ALD film isn't made so, and its structure may differ.", "known_errors": "An initial-state shift can have the wrong sign beside a defect: in our first 450 or so defects, r²SCAN's hole added 0.4 to 1.0 eV at a hydroxyl, and took 0.3 to 1.0 eV from a metal with trapped electrons, 0.2 ± 0.1 from a hydride's metal and 0.1 ± 0.2 from an O beside a vacancy. Beside a charged defect that was alone, with no free carriers, the shifts would be roughly 0.2 eV higher for each positive charge and lower for each negative one, which can be 100% of them, and that isn't added. The few drawn atoms leave the zero of the shifts with a hole unsure by about 0.04 eV, or 8% of a shift of 0.5 eV. In five defects' cells, a cutoff of 600 eV or four k-points moved r²SCAN's shifts by at most 0.01 eV, or 2% of their mean size. Between gases, such shifts were within about 5% of those of PySCF with all electrons, though each metal had only two or three gases. No larger cell was tried, and no second code has repeated a film.", "lab_check": "Against hydroxyls' measured O 1s shifts in eight crystalline hydroxides and oxyhydroxides, r²SCAN's were 14% (0.16 eV) off on average, mostly too small, which passes our bar of 25%. LAK's and HSE06's were 12% off. In amorphous InGaZnO₄, ZnGa₂O₄ and ZnAl₂O₄, seven separations of O 1s from a metal's line, less the same in that metal's own oxide, were 92% (0.23 eV) off in r²SCAN, which misses that bar, though the sources themselves scatter by 0.1 to 0.3 eV. The shifts of metal–metal bonds in GaSe and InSe had the right sign and were 33% too small, but are too few for a test. No shift at a vacancy or a hydride was checked.", "summary_of": "XPS shifts", "density_g/cm³": 5.14, "cells": 7, "the Ga 2p shift of the nearest metal to an H on metal at charge +2, with the hole, in eV": {"values": 4, "mean": {"r²SCAN": 0.41, "LAK": 0.44, "HSE06": 0.44}, "standard_deviation": {"r²SCAN": 0.45, "LAK": 0.45, "HSE06": 0.51}, "least": {"r²SCAN": -0.02, "LAK": -0.01, "HSE06": -0.04}, "most": {"r²SCAN": 0.94, "LAK": 0.97, "HSE06": 1.04}}, "the Ga 2p shift of the nearest metal to an H on metal at charge 0, with the hole, in eV": {"values": 7, "how_many_of_those_are_of_a_form_that": {"leaves a lasting rearrangement of the film": 3}, "mean": {"r²SCAN": 0.03, "LAK": 0.05, "HSE06": 0.04}, "standard_deviation": {"r²SCAN": 0.25, "LAK": 0.25, "HSE06": 0.26}, "least": {"r²SCAN": -0.23, "LAK": -0.22, "HSE06": -0.23}, "most": {"r²SCAN": 0.54, "LAK": 0.56, "HSE06": 0.58}}, "the O 1s shift of a hydroxyl's O at charge +2, with the hole, in eV": {"values": 7, "how_many_of_those_are_of_a_form_that": {"leaves a lasting rearrangement of the film": 1}, "mean": {"r²SCAN": 1.56, "LAK": 1.69, "HSE06": 1.6}, "standard_deviation": {"r²SCAN": 0.56, "LAK": 0.56, "HSE06": 0.58}, "least": {"r²SCAN": 0.8, "LAK": 0.94, "HSE06": 0.81}, "most": {"r²SCAN": 2.15, "LAK": 2.28, "HSE06": 2.21}}, "the O 1s shift of the most changed O within 4 Å at charge 0, with the hole, in eV": {"values": 7, "how_many_of_those_are_of_a_form_that": {"leaves a lasting rearrangement of the film": 3}, "mean": {"r²SCAN": -0.2, "LAK": -0.21, "HSE06": -0.21}, "standard_deviation": {"r²SCAN": 0.49, "LAK": 0.49, "HSE06": 0.52}, "least": {"r²SCAN": -1.16, "LAK": -1.17, "HSE06": -1.24}, "most": {"r²SCAN": 0.25, "LAK": 0.23, "HSE06": 0.25}}, "the Zn 2p shift of the nearest metal to an H on metal at charge 0, with the hole, in eV": {"values": 7, "how_many_of_those_are_of_a_form_that": {"leaves a lasting rearrangement of the film": 3}, "mean": {"r²SCAN": 0.18, "LAK": 0.15, "HSE06": 0.16}, "standard_deviation": {"r²SCAN": 0.39, "LAK": 0.42, "HSE06": 0.4}, "least": {"r²SCAN": -0.38, "LAK": -0.44, "HSE06": -0.45}, "most": {"r²SCAN": 0.65, "LAK": 0.67, "HSE06": 0.59}}, "the change from the perfect film in the mean initial-state shift of the O other than a hydroxyl's within 4 Å of the defect at charge +2, in eV": {"values": 7, "how_many_of_those_are_of_a_form_that": {"leaves a lasting rearrangement of the film": 1}, "mean": {"r²SCAN": 0.16}, "standard_deviation": {"r²SCAN": 0.09}, "least": {"r²SCAN": 0.07}, "most": {"r²SCAN": 0.28}}, "the change from the perfect film in the mean initial-state shift of the O within 4 Å of the defect at charge 0, in eV": {"values": 7, "how_many_of_those_are_of_a_form_that": {"leaves a lasting rearrangement of the film": 3}, "mean": {"r²SCAN": 0.01}, "standard_deviation": {"r²SCAN": 0.11}, "least": {"r²SCAN": -0.17}, "most": {"r²SCAN": 0.13}}, "the change from the perfect film in the number of the cell's O other than a hydroxyl's with an initial-state shift of over +0.8 eV at charge +2": {"values": 7, "how_many_of_those_are_of_a_form_that": {"leaves a lasting rearrangement of the film": 1}, "mean": {"r²SCAN": 1.14}, "standard_deviation": {"r²SCAN": 1.77}, "least": {"r²SCAN": -1.0}, "most": {"r²SCAN": 4.0}}, "the change from the perfect film in the number of the cell's O with an initial-state shift of over +0.8 eV at charge 0": {"values": 7, "how_many_of_those_are_of_a_form_that": {"leaves a lasting rearrangement of the film": 3}, "mean": {"r²SCAN": -0.57}, "standard_deviation": {"r²SCAN": 1.27}, "least": {"r²SCAN": -3.0}, "most": {"r²SCAN": 1.0}}}